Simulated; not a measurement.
{"formula": "BaIn3Ga", "space_group": "I4mm", "property": "optical response and colour of a metal", "method": {"name": "r²SCAN", "program": "dft", "known_error": "In our tests on 21 metals, its reflectance near 633 nm missed the measured one by 4 percentage points in the median, but by 19 to 28 in copper, TiN and AuAl₂, and in an earlier test by 38 in VN."}, "notes": ["The spectrum is that of independent particles, without local fields or spin–orbit coupling. The free electrons' damping isn't calculated, but taken as 0.1 eV. The transitions between bands are smeared by 0.1 eV, and their lifetimes, which would smooth peaks and dips, are left out.", "A reflectance is a flat surface's at normal incidence, and the colour is that of its mirror reflection in daylight. They and ε are means over polarisations. The film is free-standing and has that mean ε, and the sunlight is AM1.5G. The sphere is far smaller than the wavelength, and a value for a range is a mean over photon energy.", "The lowest plasmon is taken as the first energy at which ε₁ rises through zero with an ε₂ under 2, or under 5 if that zero is sharp. The strongest peak of energy loss can lie far higher. Over 8 eV ε₁ often grazes zero, so the plasmon can be many eV wide, and another zero could have counted. Its energy hasn't been tested against measurement."], "structure": {"cell": {"a": 4.898, "c": 11.709}, "sites": [["Ba", "2a", 0, 0, 0], ["In", "2a", 0, 0, 0.3865], ["In", "4b", 0, 0.5, 0.2424], ["Ga", "2a", 0, 0, 0.6168]], "relaxed_in": "r²SCAN", "starting_structure": "a calculated one from the Alexandria database"}, "values": {"unscreened_plasma_energy_of_free_electrons_eV": 3.96, "least_unscreened_plasma_energy_over_polarisations_eV": 2.7, "polarisation_of_plasmon_and_onset": "across c", "lowest_plasmon_eV": 10.92, "interband_onset_eV": null, "reflectance_percent": {"450 nm": 66, "550 nm": 61, "633 nm": 59, "650 nm": 59}, "permittivity_at_633_nm": {"ε1": -0.46, "ε2": 27}, "interband_ε2": {"0.5 eV": 54, "0.75 eV": 26, "1 eV": 25, "1.25 eV": 27, "1.5 eV": 30, "2 eV": 26, "3 eV": 14, "5 eV": 4.1}, "plasmonic_quality_−ε1/ε2_at_633_nm": 0.02, "colour_CIELAB": {"L*": 82, "a*": -1, "b*": -4, "C*": 4}, "sunlight_absorbed_by_an_opaque_piece_percent": 37, "daylight_through_a_10_nm_film_percent": 15, "width_of_hyperbolic_range_eV": 0.12, "absorption_of_a_small_sphere_in_water_um2_per_um3": {"400 to 700 nm": 12, "700 to 1350 nm": 4.8}, "mean_interband_ε2_from_800_to_2500_nm": 29}, "ground_state": {"method": "r²SCAN", "program": "dft", "energy_above_hull_meV_per_atom": 8, "magnetic_order": "none"}, "notes_on_the_results": {"notes": ["The free electrons' plasma energy is 3.96 eV (4.5 across c and 2.7 along c). The plasmon is given for light polarised across c, where the crystal conducts best. That polarisation's ε₁ first rises through zero at 1.32 eV, but with an ε₂ of 21 that is too damped to count as a plasmon. The lowest zero that is sharp, or has little loss, is the plasmon at 10.92 eV.", "Up to 8 eV, the mean ε₂ of the transitions between bands has a local peak of 31 at 1.6 eV. For light polarised across c, the ε₂ of the transitions between bands is already over 1 at 0.3 eV, the lowest energy that is looked at, so no onset is given. A clear window, in which it stays under 1 just above the plasmon, is looked for only where the plasmon lies under 5 eV.", "At 633 nm, by axis, ε is −1.0 + 25i across c and 0.62 + 30i along c.", "The absorption of a small sphere of it in water has no strong, clear peak between 0.5 and 5 eV, but rises to 117 μm² per μm³ by 5 eV. The sphere's plasmon needs ε₁ near −3.5 and a small ε₂.", "From 0.76 eV to 0.88 eV the crystal is hyperbolic: ε₁ is negative for one polarisation and positive for another, and in both larger in size than ε₂. The loss matters least at 0.79 eV, where ε is −38 + 33i across c and 21 + 17i along c. Its lower end is set by the positive ε₁, and just beyond it ε is 17 + 18i along c. Its upper end is set by the negative ε₁, and just beyond it ε is −26 + 27i across c."]}, "run_times": {"this_property": ["r²SCAN single point with independent-particle optics (5 atoms, 512 k-points, 76 bands, k·p interpolation between the k-points): 97 s on 4 vCPUs (Intel Xeon)."]}}